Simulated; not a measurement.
{"formula": "KHgSbBr6", "space_group": "P312", "property": "spin–orbit splittings at the band edges", "method": {"name": "r²SCAN with spin–orbit coupling", "program": "dft", "known_error": "In our tests on 11 semiconductors with no atom heavier than tellurium, r²SCAN's split-off energies were typically 5% under the measured ones (in Carrier and Wei, arXiv:cond-mat/0403409), while its gaps are usually too narrow, and its spin splittings have had only one test against measurement (Sakano et al., arXiv:1205.3005)."}, "notes": ["The bands, and so the gap, were made self-consistent with spin–orbit coupling, with no atom moved.", "Coordinates of k are in the reciprocal axes of the conventional cell.", "The remaining notes are on the crystal's structure and ground state.", "The gap of a halide in r²SCAN+rVV10 is typically 25 to 35% too narrow, by our tests."], "values": {"r²SCAN_gap_without_the_coupling_eV": 2.22, "r²SCAN_gap_with_the_coupling_eV": 2.19, "valence_top_at": "near k = (0.08, 0, 0.5)", "conduction_bottom_at": "Γ", "valence_spin_splitting_meV": 16, "valence_spin_splitting_coefficient_α_eV_Å": 0.1, "conduction_spin_splitting_meV": 0, "conduction_spin_splitting_coefficient_α_eV_Å": "under 0.05"}, "structure": {"cell": {"a": 7.234, "c": 6.899}, "sites": [["K", "1a", 0, 0, 0], ["Hg", "1d", "1/3", "2/3", 0.5], ["Sb", "1f", "2/3", "1/3", 0.5], ["Br", "6l", 0.3693, -0.0002, 0.2629]], "relaxed_in": "r²SCAN+rVV10", "starting_structure": "a calculated one from the Alexandria database"}, "ground_state": {"method": "r²SCAN+rVV10", "program": "dft", "energy_above_hull_meV_per_atom": 46, "magnetic_order": "none"}, "notes_on_the_results": {"notes": ["Without the coupling, neither edge is a threefold level that lies clear of the other bands, so no split-off energy is given.", "Spins at the valence edge: the band's two branches lie 16 meV apart. The edge lies 0.084 Å⁻¹ from A, where time reversal makes them meet, and 1.0 meV higher than the band there. Near A they part by 2αk, with a linear coefficient α of 0.10 eV Å across [0 0 1] and 0.05 along it. The spins point towards the point or away from it, in a radial pattern. Their component along any one axis makes up at most 44% of their squared length, with each direction of k weighted by its splitting squared. Rashba's pattern makes up 0% of the spins' squared length, with the same weights.", "Spins at the conduction edge: the band's two branches lie within 1 meV of each other. Near Γ they have no splitting that is linear in k, or one with a coefficient under 0.05 eV Å. The fit gives about 0.035, which is too small to be resolved here."]}, "run_times": {"this_property": ["r²SCAN single point, 2 runs (9 atoms): 18 s (4×4×4 k-mesh) and 19 s (150 k-points) on 4 vCPUs (Intel Xeon).", "r²SCAN single point with band energies, 2 runs (9 atoms, 4×4×4 k-mesh): 14 s (bands at 12 k-points) and 19 s (bands at 34 k-points) on 4 vCPUs (Intel Xeon).", "r²SCAN+SOC single point with band energies (9 atoms, 4×4×4 k-mesh, with a search for the band edges over many further k-points): 47 s on 16 vCPUs (Intel Xeon).", "Together these used 17 vCPU-minutes."]}}